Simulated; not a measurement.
{"formula": "CoSb2O6", "space_group": "P-31m", "property": "lattice thermal conductivity", "of": {"temperature_K": 300}, "method": {"name": "the phonons' Boltzmann equation with three-phonon, four-phonon and isotope scattering but none by spins, and wave-like tunnelling between branches, on forces from r²SCAN+U", "program": "The DFT code, phono3py 4.13 and FourPhonon 1.3, with our own scripts for the force constants", "known_error": "In our test of r²SCAN near 300 K on 44 crystals that are bonded in three dimensions, it lay typically 13% above single crystals' measured values and 50% above polycrystals', and one in ten was off by a factor of 2. None of those was a metal or a magnet, or held hydrogen."}, "notes": ["The crystal is taken as perfectly ordered, and any mixing of its elements on one kind of site, as in a solid solution, would usually lower the conductivity, and greatly if their masses differ widely.", "The conductivity is a mean over directions, for the perfect lattice as it is at 0 K, whether or not that survives to this temperature.", "The force constants were fitted to the forces in 52 randomly displaced supercells, with Born charges found by perturbation theory with PBEsol+U, on the crystal as relaxed in that, with a U of 3.32 eV on Co.", "The forces are those of the antiferromagnetic state that was calculated, at 0 K. Heat that the spins carry is left out, and so is their scattering of phonons. That scattering would lower the lattice's part, above all where the spins are disordered. In our test at 300 K, MnF₂, MnO and MnTe, and NiO and Fe₂O₃ with a U, came out at 0.7 to 1.4 times their measured conductivities, but Cr₂O₃ at 3.4 times.", "The strongest bonds set the cubic forces' share, which says little of a loosely held atom.", "The carriers' medians are weighted by the heat that each mode carries, and that of the free path needn't be the product of the other two. These medians follow whichever modes still carry the heat, so more scattering can raise them.", "Branches are counted from the lowest at each wavevector.", "The phonons' mesh has 1,331 wavevectors, and a listed mode's share of the heat is that of all its equivalent wavevectors together. The modes nearest Γ also stand for the longer waves that the mesh misses, so their shares, and those of the lowest frequencies, depend on the mesh.", "Tunnelling between branches is in the conductivity, and is left out of the shares of the heat and of the medians.", "The grains' walls are taken to scatter every phonon. The values by axis within one grain have the bulk crystal's tunnelling.", "The heat capacity and the diffusivity too are the vibrations' alone.", "Wavevectors q are in the reciprocal axes of the conventional cell.", "The values leave out spin–orbit coupling.", "The remaining notes are on the crystal's structure and ground state.", "In our tests on oxides, the gap in r²SCAN with a U missed measured ones by 0.5 eV on average, and was about as often too wide as too narrow.", "r²SCAN+U can choose the wrong magnetic order, or give one to a crystal that really has none."], "caution": "The crystal's structure or ground state is in some doubt; see the notes after the results.", "values": {"conductivity_W_per_m_K": 12, "conductivity_by_axis_W_per_m_K": {"a": 14, "b": 14, "c": 9.3}, "isotopically_pure_conductivity_W_per_m_K": 12, "conductivity_in_100_nm_grains_W_per_m_K": 7.4, "conductivity_by_axis_within_one_100_nm_grain_W_per_m_K": {"a": 8.1, "b": 8.1, "c": 6.1}, "frequency_below_which_heat_is_carried_in_100_nm_grains_cm-1": {"50%": 102, "90%": 315}, "percent_of_heat_by_the_lowest_three_branches_in_100_nm_grains": 63, "lattice_thermal_diffusivity_mm2_per_s": 4.7, "isochoric_heat_capacity_MJ_per_m3_K": 2.6, "heat_carriers": {"median_free_path_nm": 47, "median_speed_km_per_s": 3.2, "median_lifetime_ps": 13, "percent_of_heat_capacity_that_carries_half_the_heat": 1.2}, "frequency_below_which_heat_is_carried_cm-1": {"50%": 82, "90%": 262}, "percent_of_heat_by_frequency_cm-1": {"0 to 50": 30, "50 to 100": 35, "100 to 150": 14, "150 to 200": 6, "200 to 250": 4, "250 to 300": 4, "300 to 350": 3, "over 350": 4}, "percent_of_heat_by_branch": {"1": 14, "2": 36, "3": 26, "4": 4, "5": 1, "6": 1, "7 to 27": 19}, "modes_that_carry_the_most_heat": [{"branch": 2, "at": "q = (1/11, 0, 0)", "equivalent_wavevectors": 6, "frequency_cm-1": 25, "speed_km_per_s": 3.6, "lifetime_ps": 240, "percent_of_heat": 8.0}, {"branch": 3, "at": "q = (1/11, 0, 0)", "equivalent_wavevectors": 6, "frequency_cm-1": 47, "speed_km_per_s": 6.9, "lifetime_ps": 45, "percent_of_heat": 5.5}, {"branch": 2, "at": "q = (1/11, 0, 1/11)", "equivalent_wavevectors": 12, "frequency_cm-1": 32, "speed_km_per_s": 3.3, "lifetime_ps": 95, "percent_of_heat": 4.8}, {"branch": 3, "at": "q = (1/11, 0, 1/11)", "equivalent_wavevectors": 12, "frequency_cm-1": 56, "speed_km_per_s": 6.1, "lifetime_ps": 18, "percent_of_heat": 3.1}, {"branch": 3, "at": "q = (0, 0, 1/11)", "equivalent_wavevectors": 2, "frequency_cm-1": 34, "speed_km_per_s": 5.0, "lifetime_ps": 99, "percent_of_heat": 2.4}, {"branch": 2, "at": "q = (1/11, 0, 2/11)", "equivalent_wavevectors": 12, "frequency_cm-1": 49, "speed_km_per_s": 3.2, "lifetime_ps": 46, "percent_of_heat": 1.6}, {"branch": 3, "at": "q = (2/11, 0, 1/11)", "equivalent_wavevectors": 12, "frequency_cm-1": 97, "speed_km_per_s": 6.2, "lifetime_ps": 12, "percent_of_heat": 1.6}, {"branch": 3, "at": "q = (1/11, 1/11, 0)", "equivalent_wavevectors": 6, "frequency_cm-1": 81, "speed_km_per_s": 6.7, "lifetime_ps": 18, "percent_of_heat": 1.6}], "heat_capacity_weighted_anharmonic_linewidth_percent_of_frequency": 1.0, "cubic_forces_at_classical_thermal_displacements_percent_of_harmonic": 12, "four_phonon_percent_of_heat_carrying_phonons_scattering": 5, "tunnelling_percent_of_conductivity": 2}, "structure": {"cell": {"a": 5.193, "c": 4.481}, "sites": [["Co", "1a", 0, 0, 0], ["Sb", "2d", "1/3", "2/3", 0.5], ["O", "6k", 0.3516, 0, 0.263]], "relaxed_in": "r²SCAN+U (U = 2.3 eV on Co)", "starting_structure": "a calculated one from the Open Quantum Materials Database"}, "ground_state": {"method": "r²SCAN+U", "program": "dft", "energy_above_hull_meV_per_atom": 82, "magnetic_order": "antiferromagnetic"}, "notes_on_the_results": {"notes": ["The conductivity would be 5% higher without four-phonon scattering, and 1% higher in the relaxation-time approximation.", "Our own correction for the longest sound waves, which phono3py's mesh samples poorly, gives 11% of the conductivity.", "By the fitted force constants, the lowest optical mode at Γ is 118 cm⁻¹, moving the atoms mostly along c, with 94% of its kinetic energy on Sb; and the lowest mode of the waves that double the cell, at A, is 77 cm⁻¹, moving the atoms mostly perpendicular to c, with 75% of its kinetic energy on Sb and 25% on O.", "A separate calculation of its harmonic spectrum, by frozen waves, found no imaginary mode at its own wavevectors.", "The remaining notes are on the crystal's structure and ground state.", "The crystal lies 82 meV per atom above another structure of this formula, a measured one (COD 1530639) in space group P4_2/mnm."]}, "run_times": {"this_property": ["Drawing of randomly displaced supercells: 2 s on 4 vCPUs (Intel Xeon).", "r²SCAN+U single point, 56 runs (spin-polarised): from 25 s (54 atoms, 6 k-points) to 2.3 min (90 atoms, 2×2×2 k-mesh) on 16 vCPUs (AMD EPYC), summing to 49 min.", "PBEsol+U single point, 5 runs (18 atoms, spin-polarised): from 7 s (48 k-points) to 18 s (245 k-points) on 4 vCPUs (AMD EPYC), summing to 47 s.", "PBEsol+U search for the lowest filling of the orbitals, 2 runs (18 atoms, 18 k-points, spin-polarised, light settings): 4 to 15 s each on 4 vCPUs (AMD EPYC).", "PBEsol+U relaxation (18 atoms, 48 k-points, spin-polarised, 6 steps): 15 s on 4 vCPUs (AMD EPYC).", "PBEsol+U single point with band energies (18 atoms, 245 k-points, bands at 52 k-points, spin-polarised): 13 s on 16 vCPUs (AMD EPYC).", "PBEsol+U single point with band energies (18 atoms, 245 k-points, bands at 9 k-points, spin-polarised): 19 s on 4 vCPUs (AMD EPYC).", "PBEsol+U DFPT permittivity and Born charges with their ground state (18 atoms, 75 k-points, 144-point k-mesh for the field's response in a reduced basis, spin-polarised): 1.9 min on 16 vCPUs (AMD EPYC).", "phono3py and FourPhonon, phonon Boltzmann transport with three-phonon scattering and randomly sampled four-phonon processes, after a fit of force constants to given forces (9 atoms, 1,331 three-phonon q-points): 3.8 min on 16 vCPUs (AMD EPYC).", "Together these used 15 vCPU-hours."]}}